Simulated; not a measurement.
{"formula": "Ba6PtS5", "space_group": "C2/m", "property": "relaxed structure and formation energy", "method": {"name": "r²SCAN+rVV10", "program": "our DFT code", "known_error": "On compounds with a large volume per atom in our tests, it missed measured formation enthalpies by 0.06 eV per atom and volumes by 1.7% on average. Its competing phases and elements may have used any of our builds. Put on one zero, their energies agreed within 0.13 meV per atom in nine of ten, but about one magnetic run in fifty ended in another state."}, "notes": ["A learned potential took the relaxation's first steps, and DFT finished it. No distortion of lower symmetry was looked for, except any that an order of spins or orbitals brings, so the crystal may be unstable against one.", "The values with spin–orbit coupling rest on a further run, with no atom moved. All the others leave it out. In our tests on six compounds, our DFT code and VASP differed by 0.01 eV per atom on average in the coupling's effect on the formation energy.", "The hull is built from a list of measured and predicted phases of these elements, in the same method. Most of those were relaxed by a learned potential and then loosely by DFT, which in a few left the potential's cell as it was.", "In our tests the cohesive energies of 22 transition metals missed by 0.4 eV per atom on average, and a compound carries its elements' errors in proportion.", "A label such as Ba1 counts that element's sites, in the structure's order.", "The formation energy is relative to bcc Ba, fcc Pt and orthorhombic S₈.", "Our list of phases has no other structure of this formula, so none was compared.", "The gap in r²SCAN+rVV10 is typically 20 to 30% too narrow, by our tests.", "With spin–orbit coupling a gap in r²SCAN+rVV10 is usually too narrow, so it needn't be nearer the real one than the gap without."], "structure": {"cell": {"a": 7.816, "b": 13.538, "c": 7.816, "beta": 109.48}, "sites": [["Ba", "4i", 0.2498, 0, 0.7499], ["Ba", "8j", 0.2502, 0.3334, 0.7505], ["Pt", "2a", 0, 0, 0], ["S", "2d", 0, 0.5, 0.5], ["S", "4g", 0, 0.3336, 0], ["S", "4h", 0, 0.1673, 0.5]], "relaxed_in": "r²SCAN+rVV10", "before_relaxation": {"source": "a calculated one from the Alexandria database", "space_group": "C2/m", "cell": {"a": 7.912, "b": 13.709, "c": 7.913, "beta": 109.47}, "sites": [["Ba", "4i", 0.2511, 0, 0.7492], ["Ba", "8j", 0.2494, 0.3326, 0.75], ["Pt", "2a", 0, 0, 0], ["S", "2d", 0, 0.5, 0.5], ["S", "4g", 0, 0.3337, 0], ["S", "4h", 0, 0.1673, 0.5]]}}, "values": {"formation_energy_eV_per_atom": -2.15, "energy_above_hull_meV_per_atom": 32, "cohesive_energy_eV_per_atom": 5.06, "band_gap_eV": 2.86, "gap_is_direct": false, "least_direct_gap_eV": 2.91, "density_g_per_cm3": 5.02, "volume_Å3_per_atom": 32.49, "magnetic_order": "none", "formation_energy_with_spin_orbit_eV_per_atom": -2.134, "band_gap_with_spin_orbit_eV": 2.6, "least_direct_gap_with_spin_orbit_eV": 2.63, "dimensions_of_bonding": 3, "is_polar": false, "nearest_neighbours_Å": {"Ba–Pt": 3.19, "Ba–S": 3.19}, "neighbours": {"Ba1": "5 S (3 at 3.19 and 2 at 3.20 Å) and 1 Pt at 3.19 Å", "Ba2": "5 S at 3.19 Å and 1 Pt at 3.19 Å", "Pt": "6 Ba at 3.19 Å [octahedron]", "S1": "6 Ba at 3.19 Å", "S2": "6 Ba at 3.19 Å", "S3": "6 Ba (4 at 3.19 and 2 at 3.20 Å)"}, "lowest_mixture_of_other_formulas": [{"formula": "BaS", "space_group": "Fm-3m", "share_of_atoms": 0.833, "formation_energy_eV_per_atom": -2.448, "structure_is_from": "the Materials Project"}, {"formula": "BaPt", "space_group": "P6_3/mmc", "share_of_atoms": 0.167, "formation_energy_eV_per_atom": -0.852, "structure_is_from": "the Materials Project"}], "energy_above_that_mixture_meV_per_atom": 32}, "notes_on_the_results": {"notes": ["Through its 5 S, each Ba shares edges with 8 Ba, and corners with 9 Ba (Ba–S–Ba 90 to 180°). That count leaves out Pt.", "The relaxed crystal is itself among the listed phases, one from Alexandria.", "No moments survive from a start with parallel spins.", "The band gap is indirect, from the zone-boundary point k = (0, 1, 0.5) to a point near k = (0.44, 0, −0.6). The least direct gap lies at the zone-boundary point k = (0, 1, 0.5). Here k is in the reciprocal axes of the conventional cell."]}, "run_times": {"relaxation_and_ground_state": ["The learned potential PET-MAD, first guess at the structure, which DFT may not use (12 atoms): 12 s on 4 vCPUs (AMD EPYC).", "Our DFT code, r²SCAN+rVV10 single point, 2 runs (12 atoms, 3×3×3 k-mesh): 10 s and 14 s (spin-polarised) on 4 vCPUs (AMD EPYC).", "Our DFT code, r²SCAN+rVV10 single point (12 atoms, 108 k-points): 11 s on 16 vCPUs (AMD EPYC).", "Our DFT code, r²SCAN+rVV10 relaxation (12 atoms, 3×3×3 k-mesh, 4 steps): 10 s on 16 vCPUs (AMD EPYC).", "Our DFT code, r²SCAN+rVV10 single point with band energies, 2 runs (12 atoms, 3×3×3 k-mesh): 9 s (bands at 46 k-points) and 18 s (bands at 82 k-points) on 16 vCPUs (AMD EPYC).", "Our DFT code, r²SCAN+rVV10 single point with band energies, 2 runs (12 atoms, 3×3×3 k-mesh, bands at 15 k-points): 11 to 13 s each on 4 vCPUs (AMD EPYC).", "Our DFT code, r²SCAN+rVV10+SOC single point with band energies, 2 runs (12 atoms, 3×3×3 k-mesh): 12 s (bands at 11 k-points) and 21 s (with a search for the band edges over many further k-points) on 16 vCPUs (AMD EPYC).", "Together these used 26 vCPU-minutes."]}}